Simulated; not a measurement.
{"formula": "FeNi15Cu4", "space_group": "P4/mmm", "property": "electric field gradients and quadrupole couplings", "method": {"name": "r²SCAN", "program": "our DFT code", "known_error": "In our tests on 74 crystals, none a known magnet or with a U, 83 quadrupole couplings lay typically 10% from the measured ones, but small ones can be far off, and in four salts with nearly degenerate d orbitals Fe's Mössbauer splittings were mostly 1.6 to 3 times too large."}, "notes": ["The gradients are for atoms at rest. Vzz is the tensor's principal value of largest size. A coupling is the size of eQVzz/h, for the isotope's tabulated quadrupole moment Q (Stone, IAEA, INDC(NDS)-0833, 2021). A site's number counts its element's sites in the structure's order.", "The gradients are those of the magnetic state, whose order, uneven filling of the orbitals or slight distortion can give a site a gradient or an asymmetry that the structure's symmetry forbids. Where it makes a site's atoms differ, the largest is given. An NQR line leaves out the hyperfine field of that order, which would split it.", "The remaining notes are on the crystal's structure and ground state.", "r²SCAN puts the magnetic metals Cr, Fe and Co too low in energy beside many of their compounds, so one that has been made can seem unstable, most of all where that element is among its competing phases.", "r²SCAN can give a metal moments that are too large, or that the real one lacks, and can choose the wrong order."], "caution": "Some of these results are doubtful; see the notes after them.", "structure": {"cell": {"a": 3.503, "c": 17.484}, "sites": [["Fe", "1a", 0, 0, 0], ["Ni", "1c", 0.5, 0.5, 0], ["Ni", "2e", 0, 0.5, 0.5], ["Ni", "2h", 0.5, 0.5, 0.2], ["Ni", "2h", 0.5, 0.5, 0.4003], ["Ni", "4i", 0, 0.5, 0.0995], ["Ni", "4i", 0, 0.5, 0.3002], ["Cu", "2g", 0, 0, 0.2006], ["Cu", "2g", 0, 0, 0.3999]], "relaxed_in": "r²SCAN", "starting_structure": "a calculated one from the Alexandria database"}, "values": {"sites": {"Fe": {"Vzz_1e21_V_per_m2": -0.51, "asymmetry": 0.0}, "Ni1": {"Vzz_1e21_V_per_m2": 0.39, "asymmetry": 0.0, "isotope": "61Ni", "quadrupole_coupling_size_MHz": 1.53, "highest_NQR_line_MHz": 0.767}, "Ni2": {"Vzz_1e21_V_per_m2": 1.6, "asymmetry": 0.05, "isotope": "61Ni", "quadrupole_coupling_size_MHz": 6.26, "highest_NQR_line_MHz": 3.13}, "Ni3": {"Vzz_1e21_V_per_m2": 1.78, "asymmetry": 0.0, "isotope": "61Ni", "quadrupole_coupling_size_MHz": 6.98, "highest_NQR_line_MHz": 3.49}, "Ni4": {"Vzz_1e21_V_per_m2": 1.45, "asymmetry": 0.0, "isotope": "61Ni", "quadrupole_coupling_size_MHz": 5.7, "highest_NQR_line_MHz": 2.85}, "Ni5": {"Vzz_1e21_V_per_m2": 1.1, "asymmetry": 0.02, "isotope": "61Ni", "quadrupole_coupling_size_MHz": 4.32, "highest_NQR_line_MHz": 2.16}, "Ni6": {"Vzz_1e21_V_per_m2": 1.41, "asymmetry": 0.2, "isotope": "61Ni", "quadrupole_coupling_size_MHz": 5.53, "highest_NQR_line_MHz": 2.79}, "Cu1": {"Vzz_1e21_V_per_m2": 0.25, "asymmetry": 0.0, "Vzz_axis": "along c", "isotope": "63Cu", "quadrupole_coupling_size_MHz": 1.34, "highest_NQR_line_MHz": 0.67}, "Cu2": {"Vzz_1e21_V_per_m2": 0.01}}}, "ground_state": {"method": "r²SCAN", "program": "our DFT code", "energy_above_hull_meV_per_atom": 43, "magnetic_order": "ferromagnetic", "kind_of_order_is_decided_in_this_method": false}, "notes_on_the_results": {"notes": ["At Cu2, a coarser mesh of k-points changes the gradient by 71%.", "By Löwdin's projections, Cu1's d orbitals hold 9.74 electrons, and dxy + dx²−y² − (dxz + dyz)/2 − dz² is 0.00, with z along the axis of Vzz; Cu2's d orbitals hold 9.73 electrons, and dxy + dx²−y² − (dxz + dyz)/2 − dz² is 0.00, with z along the axis of Vzz. These counts move charge from anions to cations, so they compare only between sites with like neighbours, and to about 0.03 electron. A positive imbalance makes Vzz more positive, but uneven p orbitals, which aren't counted, often outweigh it.", "The gradient at Ni1, Ni2, Ni3, Ni4, Ni5 and Ni6 is less sure than the known error says. In our repeats of gradients over 0.3 × 10²¹ V/m² that passed our other checks, our DFT code's and VASP's sizes differed by over a quarter at 17 of 48 sites of Ni and 12 of 44 of Ir, against 4% of all others.", "At Fe, Ni1, Ni2, Ni3, Ni4, Ni5 and Ni6, a coarser mesh of k-points may change the gradient by up to a quarter, or by 0.04 × 10²¹ V/m² where it is small.", "At Cu2 the asymmetry comes out as 0.00, with Vzz along c, and 63Cu's coupling and highest NQR line as 0.043 and 0.022 MHz. Only Vzz is given as a value, and it shows only that the gradient is near zero, since in a metal so small a one may be mostly the k-mesh's noise.", "The remaining notes are on the crystal's structure and ground state.", "The magnetic order is undecided, since the lowest states are too close to rank with confidence."]}, "run_times": {"this_property": ["Our DFT code, r²SCAN single point with electric field gradients, 2 runs (20 atoms, spin-polarised): 2.2 min (392 k-points) and 3.3 min (900 k-points) on 16 vCPUs (Intel Xeon).", "Our DFT code, r²SCAN single point (20 atoms, 1,024 k-points, spin-polarised): 6.1 min on 16 vCPUs (Intel Xeon).", "Together these used 3.1 vCPU-hours."]}}